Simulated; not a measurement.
{"formula": "Y3AlC3", "space_group": "Pmma", "property": "optical response and colour of a metal", "method": {"name": "r²SCAN+rVV10", "program": "dft", "known_error": "In our tests on 21 metals, its reflectance near 633 nm missed the measured one by 4 percentage points in the median, but by 19 to 28 in copper, TiN and AuAl₂, and in an earlier test by 38 in VN."}, "notes": ["The spectrum is that of independent particles, without local fields or spin–orbit coupling. The free electrons' damping isn't calculated, but taken as 0.1 eV. The transitions between bands are smeared by 0.1 eV, and their lifetimes, which would smooth peaks and dips, are left out.", "A reflectance is a flat surface's at normal incidence, and the colour is that of its mirror reflection in daylight. They and ε are means over polarisations. The film is free-standing and has that mean ε, and the sunlight is AM1.5G. The sphere is far smaller than the wavelength, and a value for a range is a mean over photon energy.", "Local fields would change ε most for light polarised perpendicular to its layers.", "The lowest plasmon is taken as the first energy at which ε₁ rises through zero with an ε₂ under 2, or under 5 if that zero is sharp. The strongest peak of energy loss can lie far higher. Over 8 eV ε₁ often grazes zero, so the plasmon can be many eV wide, and another zero could have counted. Its energy hasn't been tested against measurement."], "values": {"unscreened_plasma_energy_of_free_electrons_eV": 3.26, "least_unscreened_plasma_energy_over_polarisations_eV": 2.31, "polarisation_of_plasmon_and_onset": "along b", "lowest_plasmon_eV": 14.57, "interband_onset_eV": null, "reflectance_percent": {"450 nm": 40, "550 nm": 41, "633 nm": 40, "650 nm": 40}, "permittivity_at_633_nm": {"ε1": 3.0, "ε2": 11}, "interband_ε2": {"0.5 eV": 23, "0.75 eV": 22, "1 eV": 18, "1.25 eV": 15, "1.5 eV": 13, "2 eV": 11, "3 eV": 8.4, "5 eV": 5.8}, "colour_CIELAB": {"L*": 70, "a*": 1, "b*": 1, "C*": 1}, "sunlight_absorbed_by_an_opaque_piece_percent": 54, "daylight_through_a_10_nm_film_percent": 39, "width_of_hyperbolic_range_eV": 0.0, "absorption_of_a_small_sphere_in_water_um2_per_um3": {"400 to 700 nm": 20, "700 to 1350 nm": 9.1}, "mean_interband_ε2_from_800_to_2500_nm": 18}, "structure": {"cell": {"a": 7.03, "b": 3.566, "c": 9.96}, "sites": [["Y", "2e", 0.25, 0, 0.0425], ["Y", "4j", 0.009, 0.5, 0.3013], ["Al", "2e", 0.25, 0, 0.4935], ["C", "2e", 0.25, 0, 0.2915], ["C", "4j", 0.0087, 0.5, 0.9343]], "relaxed_in": "r²SCAN+rVV10", "starting_structure": "a calculated one from the Materials Project"}, "ground_state": {"method": "r²SCAN+rVV10", "program": "dft", "energy_above_hull_meV_per_atom": 0, "magnetic_order": "none"}, "notes_on_the_results": {"notes": ["The free electrons' plasma energy is 3.26 eV (3.5 along a, 3.8 along b and 2.3 along c). The plasmon is given for light polarised along b, where the crystal conducts best. That polarisation's ε₁ first rises through zero at 1.55 eV, but with an ε₂ of 12 that is too damped to count as a plasmon. The lowest zero that is sharp, or has little loss, is the plasmon at 14.57 eV.", "For light polarised along b, the ε₂ of the transitions between bands is already over 1 at 0.3 eV, the lowest energy that is looked at, so no onset is given. A clear window, in which it stays under 1 just above the plasmon, is looked for only where the plasmon lies under 5 eV.", "At 633 nm, by axis, ε is 3.4 + 9.9i along a, −0.11 + 12i along b and 5.8 + 11i along c. Depending on the polarisation, it reflects 37% along a, 45% along b and 39% along c, a contrast of 8 points.", "The absorption of a small sphere of it in water has no strong, clear peak between 0.5 and 5 eV, but rises to 58 μm² per μm³ by 5 eV. The sphere's plasmon needs ε₁ near −3.5 and a small ε₂.", "From 5.15 eV to 8 eV, the highest that is looked at, ε₁ is negative for one polarisation and positive for another, and that is the widest of several such stretches. But to count as hyperbolic it has to be larger in size than ε₂ in both, and no such range is 0.05 eV wide. Within that stretch it comes nearest at 6.49 eV, where ε is 0.11 + 4.0i along a, 0.89 + 4.8i along b and −1.3 + 7.0i along c."]}, "run_times": {"this_property": ["r²SCAN+rVV10 single point with independent-particle optics (14 atoms, 216 k-points, 104 empty bands): 2.5 min on 16 vCPUs (AMD EPYC)."]}}